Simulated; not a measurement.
{"material": "YAlO₃/LaAlO₃ on LaAlO₃(001)", "family": "junctions of perovskite oxides", "design": {"substrate": "LaAlO3", "face": "001", "first": "YAlO3", "second": "LaAlO3"}, "junction": "YAlO₃/LaAlO₃ on LaAlO₃(001)", "structure": "perovskite", "substrate": "LaAlO₃", "face": "(001)", "method": {"program": "dft", "version": "0.2.0 for most permittivities and relaxations of superlattices", "settings": "PAW at 520 eV. Each layer is relaxed in r²SCAN as a strained bulk crystal. Its band edges are those of a dielectric-dependent hybrid, which is PBE0 with its share of exact exchange set once to the inverse of the layer's electronic permittivity in r²SCAN. r²SCAN adds the shifts from a finer k-mesh and from spin–orbit coupling. The potentials at the atoms of an r²SCAN superlattice line up the two layers, whose middles are held while the interfaces relax, and the barriers are the mean of its two interfaces'."}, "check_against_measurements": {"summary": "The barrier for holes was compared with five measured junctions (Schafranek et al., 2011; Treske et al., 2015; Baniecki et al., 2017; Kim et al., 2019; Hoffmann et al., 2026), which are too few for a verdict. Two of the five are photoemission values that their authors think 0.3 and 0.4 eV too small, and two more junctions were left out since laboratories disagree. Its mean error was 0.58 eV in a value, more than the measured values' mean size of 0.34 eV, and 0.43 eV in a change between two junctions, which beats predicting no change (0.73 eV) only through one of the five. Two barriers calculated as 1.1 eV were measured as 0.16 and 0.30 eV, and one calculated as −0.54 eV as 0.15 eV. HSE06, which hadn't been chosen beforehand, did better on the same five, with 0.37 eV in a value and 0.16 eV in a change. The barrier for electrons did worse than predicting no change, with a mean error of 1.2 eV on six junctions, whose values were derived from valence offsets and gaps, or from tunnelling fits that their authors call underestimates (Kim et al., 2017 and 2019; Cho et al., 2021). Alloys and the gaps are unchecked.", "properties": {"barrier for holes": {"bar": "missed, with too few cases, an error in a change of 0.43 eV, against a bar of 0.35 and 0.73 for predicting no change, and an error in a value of 0.58 eV, against a bar of 0.17", "least_change_taken_as_resolved": "0.75 eV"}}, "failed": {"barrier for electrons": "an error in a change of 0.83 eV, against a bar of 0.13 and 0.27 for predicting no change"}}, "warnings": "An alloy is one small ordered cell, the interfaces are undoped, and the atoms don't vibrate. Whether a layer could be grown, or would relax its strain, separate or take another structure, is untested. Each bulk layer keeps a centre of inversion, so a ferroelectric is calculated unpolarised. The superlattice's free planes can polarise. In five junctions with a titanate, barring their moves in the plane changed the r²SCAN line-up by up to 0.05 eV. Relaxed in the DFT code's r²SCAN, eleven alloys' lattice constants lay from 0.1% below to 0.8% above the interpolated ones, so an alloy's strains can be out by that much. Two B cations in equal amounts are in rock-salt order, whose gap may be far from a random alloy's. The layers share an AO plane at one interface and a BO₂ plane at the other, and the barriers are the mean of the two. Those planes leave no charge even where the cations' valences differ, so any electron gas is left out.", "definitions": "The barrier for electrons is the second layer's conduction edge less the first's, and that for holes is the first's valence edge less the second's. Of the four methods, the last is the result, and the only one that the check against measurements speaks of. The substrate only sets the lattice in the plane. Strain is positive under tension, against a lattice that in an alloy is interpolated linearly between calculated ones.", "barriers_from_the_first_layer_into_the_second_eV": {"r²SCAN": {"electrons": -1.691, "holes": -0.02}, "HSE06": {"electrons": -1.838, "holes": -0.06}, "dielectric-dependent hybrid": {"electrons": -1.95, "holes": -0.26}, "that hybrid with spin–orbit coupling": {"electrons": -1.946, "holes": -0.252}}, "calculated_alignment": "straddling (type I)", "layers": [{"material": "YAlO₃", "is_an_ordered_model_of_an_alloy": false, "strains_along_the_cell_vectors_in_the_plane_percent": [2.35, 2.35], "principal_strains_in_the_plane_percent": [2.35, 2.35], "strain_along_the_growth_percent": -2.01, "mean_bonds_A": {"Al–O": 1.927}, "mean_B_O_B_angles_degrees": {"in the plane": 152.7, "across the plane": 150.4}, "electronic_permittivity_r2scan": 3.86, "share_of_exact_exchange": 0.259, "orbitals_of_the_edges_r2scan": {"valence": {"O 2p": 0.988, "Y 4p": 0.006}, "conduction": {"O 2s": 0.048, "O 2p": 0.087, "Y 5s": 0.022, "Y 4d": 0.837}}, "gap_eV": {"r²SCAN": 5.949, "HSE06": 7.034, "dielectric-dependent hybrid": 7.889, "that hybrid with spin–orbit coupling": 7.878}, "structure_before_relaxing_A": {"symbols": ["O", "O", "O", "O", "O", "O", "O", "O", "O", "O", "O", "O", "Al", "Al", "Al", "Al", "Y", "Y", "Y", "Y"], "cell": [[5.363, 0.0, 0.0], [0.0, 5.363, 0.0], [0.0, 0.0, 7.308545]], "positions": [[1.206675, 1.474825, -0.182701], [3.888175, 1.206675, 0.182701], [1.474825, 4.156325, -0.182701], [4.156325, 3.888175, 0.182701], [0.268169, 0.0, 1.827136], [2.413331, 2.6815, 1.827136], [1.206675, 1.474825, 3.836973], [3.888175, 1.206675, 3.471572], [1.474825, 4.156325, 3.836973], [4.156325, 3.888175, 3.471572], [-0.268169, 0.0, 5.481409], [2.949669, 2.6815, 5.481409], [0.0, 0.0, 0.0], [2.6815, 2.6815, 0.0], [0.0, 0.0, 3.654272], [2.6815, 2.6815, 3.654272], [2.6815, 0.0, 1.827136], [0.0, 2.6815, 1.827136], [2.6815, 0.0, 5.481409], [0.0, 2.6815, 5.481409]]}, "structure_after_relaxing_A": {"symbols": ["O", "O", "O", "O", "O", "O", "O", "O", "O", "O", "O", "O", "Al", "Al", "Al", "Al", "Y", "Y", "Y", "Y"], "cell": [[5.363, 0.0, 0.0], [0.0, 5.363, 0.0], [0.0, 0.0, 7.262181]], "positions": [[1.113068, 1.572877, 6.936541], [3.794568, 1.108623, 0.32564], [1.568432, 4.254377, 6.936541], [4.249932, 3.790123, 0.32564], [0.462315, 0.127928, 1.815545], [2.219185, 2.809428, 1.815545], [1.113068, 1.572877, 3.95673], [3.794568, 1.108623, 3.305451], [1.568432, 4.254377, 3.95673], [4.249932, 3.790123, 3.305451], [4.900685, -0.127928, 5.446636], [3.143815, 2.553572, 5.446636], [0.0, 0.0, 0.0], [2.6815, 2.6815, 0.0], [0.0, 0.0, 3.63109], [2.6815, 2.6815, 3.63109], [2.722944, -0.272911, 1.815545], [-0.041444, 2.408589, 1.815545], [2.640056, 0.272911, 5.446636], [0.041444, 2.954411, 5.446636]]}}, {"material": "LaAlO₃", "is_an_ordered_model_of_an_alloy": false, "strains_along_the_cell_vectors_in_the_plane_percent": [0.0, 0.0], "principal_strains_in_the_plane_percent": [-0.0, -0.0], "strain_along_the_growth_percent": -0.12, "mean_bonds_A": {"Al–O": 1.902}, "mean_B_O_B_angles_degrees": {"in the plane": 171.7, "across the plane": 168.6}, "electronic_permittivity_r2scan": 4.4, "share_of_exact_exchange": 0.227, "orbitals_of_the_edges_r2scan": {"valence": {"O 2p": 0.941, "La 5d": 0.051}, "conduction": {"O 2s": 0.064, "O 2p": 0.017, "La 5d": 0.891, "La 4f": 0.027}}, "gap_eV": {"r²SCAN": 4.238, "HSE06": 5.136, "dielectric-dependent hybrid": 5.679, "that hybrid with spin–orbit coupling": 5.68}, "structure_before_relaxing_A": {"symbols": ["O", "O", "O", "O", "O", "O", "O", "O", "O", "O", "O", "O", "Al", "Al", "Al", "Al", "La", "La", "La", "La"], "cell": [[5.363, 0.0, 0.0], [0.0, 5.363, 0.0], [0.0, 0.0, 7.584]], "positions": [[1.206675, 1.474825, -0.189611], [3.888175, 1.206675, 0.189611], [1.474825, 4.156325, -0.189611], [4.156325, 3.888175, 0.189611], [0.268135, 0.0, 1.896], [2.413365, 2.6815, 1.896], [1.206675, 1.474825, 3.981611], [3.888175, 1.206675, 3.602389], [1.474825, 4.156325, 3.981611], [4.156325, 3.888175, 3.602389], [-0.268135, 0.0, 5.688], [2.949635, 2.6815, 5.688], [0.0, 0.0, 0.0], [2.6815, 2.6815, 0.0], [0.0, 0.0, 3.792], [2.6815, 2.6815, 3.792], [2.6815, 0.0, 1.896], [0.0, 2.6815, 1.896], [2.6815, 0.0, 5.688], [0.0, 2.6815, 5.688]]}, "structure_after_relaxing_A": {"symbols": ["O", "O", "O", "O", "O", "O", "O", "O", "O", "O", "O", "O", "Al", "Al", "Al", "Al", "La", "La", "La", "La"], "cell": [[5.363, 0.0, 0.0], [0.0, 5.363, 0.0], [0.0, 0.0, 7.57505]], "positions": [[1.338779, 1.342792, 7.438268], [4.020279, 1.338708, 0.136782], [1.342721, 4.024292, 7.438268], [4.024221, 4.020208, 0.136782], [0.189403, 0.000193, 1.893763], [2.492097, 2.681693, 1.893763], [1.338779, 1.342792, 3.924307], [4.020279, 1.338708, 3.650743], [1.342721, 4.024292, 3.924307], [4.024221, 4.020208, 3.650743], [5.173597, -0.000193, 5.681288], [2.870903, 2.681307, 5.681288], [0.0, -0.0, 0.0], [2.6815, 2.6815, 0.0], [0.0, -0.0, 3.787525], [2.6815, 2.6815, 3.787525], [2.685952, -0.001027, 1.893763], [-0.004452, 2.680473, 1.893763], [2.677048, 0.001027, 5.681288], [0.004452, 2.682527, 5.681288]]}}], "superlattice": {"thicknesses_A": {"LaAlO₃": 20.8, "YAlO₃": 23.6}, "atoms_held": [1, 3, 6, 8, 11, 14, 17, 20, 23, 26, 29, 31, 34, 36, 39, 42, 45, 48, 51, 53, 56, 59, 63, 66, 70, 73, 76, 79, 82, 85, 89, 92, 95, 98, 102, 105, 108, 111, 115, 118], "structure_before_relaxing_A": {"symbols": ["O", "O", "O", "O", "O", "O", "O", "O", "O", "O", "O", "O", "O", "O", "O", "O", "O", "O", "O", "O", "O", "O", "O", "O", "O", "O", "O", "O", "O", "O", "O", "O", "O", "Al", "Al", "Al", "Al", "Al", "Al", "Al", "Al", "Al", "Al", "Al", "La", "La", "La", "La", "La", "La", "La", "La", "La", "La", "La", "O", "O", "O", "O", "O", "O", "O", "O", "O", "O", "O", "O", "O", "O", "O", "O", "O", "O", "O", "O", "O", "O", "O", "O", "O", "O", "O", "O", "O", "O", "O", "O", "O", "O", "O", "O", "O", "O", "O", "Al", "Al", "Al", "Al", "Al", "Al", "Al", "Al", "Al", "Al", "Al", "Al", "Al", "Y", "Y", "Y", "Y", "Y", "Y", "Y", "Y", "Y", "Y", "Y", "Y", "Y"], "cell": [[5.363, 0.0, 0.0], [0.0, 5.363, 0.0], [0.0, 0.0, 44.433476]], "positions": [[1.338779, 1.342792, 44.296694], [1.338779, 1.342792, 7.438268], [1.338779, 1.342792, 15.013318], [4.020279, 1.338708, 7.711832], [4.020279, 1.338708, 15.286882], [1.342721, 4.024292, 44.296694], [1.342721, 4.024292, 7.438268], [1.342721, 4.024292, 15.013318], [4.024221, 4.020208, 7.711832], [4.024221, 4.020208, 15.286882], [0.189403, 0.000193, 1.893763], [0.189403, 0.000193, 9.468813], [0.189403, 0.000193, 17.043863], [2.492097, 2.681693, 1.893763], [2.492097, 2.681693, 9.468813], [2.492097, 2.681693, 17.043863], [1.338779, 1.342792, 3.924307], [1.338779, 1.342792, 11.499357], [1.338779, 1.342792, 19.074407], [4.020279, 1.338708, 3.650743], [4.020279, 1.338708, 11.225793], [4.020279, 1.338708, 18.800843], [1.342721, 4.024292, 3.924307], [1.342721, 4.024292, 11.499357], [1.342721, 4.024292, 19.074407], [4.024221, 4.020208, 3.650743], [4.024221, 4.020208, 11.225793], [4.024221, 4.020208, 18.800843], [5.173597, 5.362807, 5.681288], [5.173597, 5.362807, 13.256338], [2.870903, 2.681307, 5.681288], [2.870903, 2.681307, 13.256338], [2.870903, 2.681307, 20.831388], [0.0, 0.0, -0.0], [0.0, 0.0, 7.57505], [0.0, 0.0, 15.1501], [2.6815, 2.6815, 7.57505], [2.6815, 2.6815, 15.1501], [0.0, 0.0, 3.787525], [0.0, 0.0, 11.362575], [0.0, 0.0, 18.937625], [2.6815, 2.6815, 3.787525], [2.6815, 2.6815, 11.362575], [2.6815, 2.6815, 18.937625], [2.685952, 5.361973, 1.893763], [2.685952, 5.361973, 9.468813], [2.685952, 5.361973, 17.043863], [5.358548, 2.680473, 1.893763], [5.358548, 2.680473, 9.468813], [5.358548, 2.680473, 17.043863], [2.677048, 0.001027, 5.681288], [2.677048, 0.001027, 13.256338], [0.004452, 2.682527, 5.681288], [0.004452, 2.682527, 13.256338], [0.004452, 2.682527, 20.831388], [1.113068, 1.572877, 22.321293], [1.113068, 1.572877, 29.583474], [1.113068, 1.572877, 36.845655], [3.794568, 1.108623, 22.972573], [3.794568, 1.108623, 30.234754], [3.794568, 1.108623, 37.496935], [3.794568, 1.108623, 0.32564], [1.568432, 4.254377, 22.321293], [1.568432, 4.254377, 29.583474], [1.568432, 4.254377, 36.845655], [4.249932, 3.790123, 22.972573], [4.249932, 3.790123, 30.234754], [4.249932, 3.790123, 37.496935], [4.249932, 3.790123, 0.32564], [0.462315, 0.127928, 24.462478], [0.462315, 0.127928, 31.724659], [0.462315, 0.127928, 38.98684], [2.219185, 2.809428, 24.462478], [2.219185, 2.809428, 31.724659], [2.219185, 2.809428, 38.98684], [1.113068, 1.572877, 26.603663], [1.113068, 1.572877, 33.865844], [1.113068, 1.572877, 41.128025], [3.794568, 1.108623, 25.952384], [3.794568, 1.108623, 33.214565], [3.794568, 1.108623, 40.476746], [1.568432, 4.254377, 26.603663], [1.568432, 4.254377, 33.865844], [1.568432, 4.254377, 41.128025], [4.249932, 3.790123, 25.952384], [4.249932, 3.790123, 33.214565], [4.249932, 3.790123, 40.476746], [4.900685, 5.235072, 20.831388], [4.900685, 5.235072, 28.093569], [4.900685, 5.235072, 35.35575], [4.900685, 5.235072, 42.617931], [3.143815, 2.553572, 28.093569], [3.143815, 2.553572, 35.35575], [3.143815, 2.553572, 42.617931], [0.0, 0.0, 22.646933], [0.0, 0.0, 29.909114], [0.0, 0.0, 37.171295], [2.6815, 2.6815, 22.646933], [2.6815, 2.6815, 29.909114], [2.6815, 2.6815, 37.171295], [2.6815, 2.6815, 0.0], [0.0, 0.0, 26.278023], [0.0, 0.0, 33.540204], [0.0, 0.0, 40.802385], [2.6815, 2.6815, 26.278023], [2.6815, 2.6815, 33.540204], [2.6815, 2.6815, 40.802385], [2.722944, 5.090089, 24.462478], [2.722944, 5.090089, 31.724659], [2.722944, 5.090089, 38.98684], [5.321556, 2.408589, 24.462478], [5.321556, 2.408589, 31.724659], [5.321556, 2.408589, 38.98684], [2.640056, 0.272911, 20.831388], [2.640056, 0.272911, 28.093569], [2.640056, 0.272911, 35.35575], [2.640056, 0.272911, 42.617931], [0.041444, 2.954411, 28.093569], [0.041444, 2.954411, 35.35575], [0.041444, 2.954411, 42.617931]]}, "structure_after_relaxing_A": {"symbols": ["O", "O", "O", "O", "O", "O", "O", "O", "O", "O", "O", "O", "O", "O", "O", "O", "O", "O", "O", "O", "O", "O", "O", "O", "O", "O", "O", "O", "O", "O", "O", "O", "O", "Al", "Al", "Al", "Al", "Al", "Al", "Al", "Al", "Al", "Al", "Al", "La", "La", "La", "La", "La", "La", "La", "La", "La", "La", "La", "O", "O", "O", "O", "O", "O", "O", "O", "O", "O", "O", "O", "O", "O", "O", "O", "O", "O", "O", "O", "O", "O", "O", "O", "O", "O", "O", "O", "O", "O", "O", "O", "O", "O", "O", "O", "O", "O", "O", "Al", "Al", "Al", "Al", "Al", "Al", "Al", "Al", "Al", "Al", "Al", "Al", "Al", "Y", "Y", "Y", "Y", "Y", "Y", "Y", "Y", "Y", "Y", "Y", "Y", "Y"], "cell": [[5.363, 0.0, 0.0], [0.0, 5.363, 0.0], [0.0, 0.0, 44.433476]], "positions": [[1.174293, 1.531548, 44.160221], [1.338779, 1.342792, 7.438268], [1.35546, 1.328943, 15.004533], [4.020279, 1.338708, 7.711832], [4.036083, 1.357384, 15.300685], [1.50714, 4.213038, 44.160266], [1.342721, 4.024292, 7.438268], [1.324476, 4.007692, 14.994215], [4.024221, 4.020208, 7.711832], [4.009811, 4.03651, 15.293211], [0.24099, 0.023145, 1.876805], [0.189403, 0.000193, 9.468813], [0.231854, -0.000329, 17.048826], [2.440509, 2.704535, 1.876846], [2.492097, 2.681693, 9.468813], [2.448816, 2.708325, 17.052371], [1.37305, 1.30567, 3.942606], [1.338779, 1.342792, 11.499357], [1.308138, 1.39559, 19.129245], [4.045213, 1.360198, 3.641504], [4.020279, 1.338708, 11.225793], [3.971443, 1.291117, 18.736075], [1.308498, 3.987197, 3.942622], [1.342721, 4.024292, 11.499357], [1.458618, 4.147738, 19.179922], [3.999346, 4.041672, 3.641453], [4.024221, 4.020208, 11.225793], [4.103581, 3.963595, 18.737046], [5.166029, 5.362684, 5.680947], [5.173597, 5.362807, 13.256338], [2.878493, 2.681206, 5.680942], [2.870903, 2.681307, 13.256338], [2.976472, 2.561095, 20.809963], [-0.028203, 0.041406, -0.01723], [0.0, 0.0, 7.57505], [0.007494, -0.001467, 15.150947], [2.6815, 2.6815, 7.57505], [2.674364, 2.685783, 15.150135], [0.00715, -0.004372, 3.787523], [0.0, 0.0, 11.362575], [-0.007057, 0.01829, 18.94668], [2.674387, 2.677092, 3.78751], [2.6815, 2.6815, 11.362575], [2.704725, 2.712095, 18.943371], [2.688899, 5.334276, 1.910373], [2.685952, 5.361973, 9.468813], [2.691574, 5.358947, 17.05312], [5.355598, 2.652804, 1.910369], [5.358548, 2.680473, 9.468813], [5.352877, 2.671329, 17.018252], [2.678136, -0.003833, 5.686453], [2.677048, 0.001027, 13.256338], [0.003392, 2.677678, 5.686447], [0.004452, 2.682527, 13.256338], [0.022216, 2.781665, 20.780005], [1.188336, 1.502365, 22.408741], [1.113068, 1.572877, 29.583474], [1.114163, 1.574222, 36.842643], [3.845878, 1.140263, 22.947664], [3.794568, 1.108623, 30.234754], [3.795852, 1.112755, 37.495733], [3.852338, 1.18627, 0.215584], [1.593413, 4.257724, 22.333707], [1.568432, 4.254377, 29.583474], [1.567336, 4.255714, 36.842654], [4.243363, 3.80855, 22.958476], [4.249932, 3.790123, 30.234754], [4.248637, 3.794251, 37.495715], [4.192061, 3.867803, 0.215636], [0.454235, 0.102737, 24.479932], [0.462315, 0.127928, 31.724659], [0.464452, 0.133658, 38.982259], [2.228336, 2.819361, 24.471594], [2.219185, 2.809428, 31.724659], [2.217039, 2.815156, 38.982278], [1.108873, 1.575589, 26.599966], [1.113068, 1.572877, 33.865844], [1.108378, 1.58427, 41.124555], [3.793102, 1.10838, 25.947456], [3.794568, 1.108623, 33.214565], [3.788262, 1.110558, 40.474235], [1.56897, 4.253624, 26.61333], [1.568432, 4.254377, 33.865844], [1.573076, 4.265768, 41.124553], [4.250334, 3.78662, 25.959486], [4.249932, 3.790123, 33.214565], [4.256214, 3.792085, 40.474214], [4.966987, 5.353166, 20.815008], [4.898858, 5.235939, 28.095313], [4.900685, 5.235072, 35.35575], [4.927506, 5.257182, 42.592536], [3.144201, 2.550945, 28.09495], [3.143815, 2.553572, 35.35575], [3.11698, 2.575697, 42.592515], [0.0306, -0.022825, 22.657279], [0.0, 0.0, 29.909114], [0.000902, 0.002877, 37.168904], [2.676531, 2.668212, 22.660525], [2.6815, 2.6815, 29.909114], [2.680589, 2.684385, 37.1689], [2.70971, 2.722875, -0.017229], [-0.001754, -0.008441, 26.283538], [0.0, 0.0, 33.540204], [0.007707, 0.005795, 40.79306], [2.682924, 2.690363, 26.282522], [2.6815, 2.6815, 33.540204], [2.673766, 2.687309, 40.793049], [2.723875, 5.106336, 24.441591], [2.722944, 5.090089, 31.724659], [2.725694, 5.09409, 38.985036], [5.324218, 2.401003, 24.481251], [5.321556, 2.408589, 31.724659], [5.318799, 2.412596, 38.985044], [2.66916, 0.20054, 20.777266], [2.639131, 0.273716, 28.092987], [2.640056, 0.272911, 35.35575], [2.650001, 0.273164, 42.621264], [0.041913, 2.953598, 28.097177], [0.041444, 2.954411, 35.35575], [0.031513, 2.95467, 42.621272]]}}, "run_times": ["r²SCAN relaxation of a strained layer in the DFT code, 4 runs (20 atoms): 16 to 41 s each on 16 vCPUs (AMD EPYC).", "r²SCAN bands and permittivity of a strained layer in the DFT code, 2 runs (20 atoms): 49 to 68 s each on 16 vCPUs (AMD EPYC, Intel Xeon).", "r²SCAN, HSE06, dielectric-dependent hybrid and spin–orbit levels of a strained layer in the DFT code, 2 runs (20 atoms): 58 to 105 s each on 16 vCPUs (AMD EPYC).", "r²SCAN relaxation of the superlattice (120 atoms): 143 s on 16 vCPUs (Intel Xeon)."]}